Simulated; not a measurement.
{"formula": "Y2Ti2O7", "space_group": "Fd-3m", "property": "the phonon spectrum, its stability, and the vibrational entropy and zero-point energy", "method": {"name": "harmonic phonons, starting from the crystal as relaxed in r²SCAN", "program": "dft", "settings": {"functional": "PBEsol"}, "run_in": "PBEsol", "as_run": ["The crystal was first relaxed again in that method, from 11.69 to 11.53 Å³ per atom.", "The LO–TO splitting is from Born charges and ε∞ found by perturbation theory with PBEsol."], "by_quantity": ["standard entropy: PBEsol, harmonic, at 298 K, on the crystal relaxed again in that", "heat capacity: PBEsol, harmonic, at constant volume, at 298 K, on the crystal relaxed again in that", "highest phonon at Γ without LO–TO splitting: PBEsol, harmonic, on the crystal relaxed again in that"], "in_general": "Force constants come from frozen waves, after relaxing the crystal again if the functional is another, and the LO–TO splitting from Born charges. Anharmonicity is left out, so a structure that heat keeps stable can have imaginary modes. Soft modes depend strongly on the cell, and therefore on the functional. Nine in ten simple crystals' entropies lie within 6% of measured ones (76 tests; CRC Handbook; Robie and Hemingway, 1995). The DFT code gives the forces and Born charges. Our own scripts find the force constants and frequencies at the calculated wavevectors. phonopy interpolates between them, and the scripts sum over its modes."}, "notes": ["Harmonic phonons with PBEsol, by frozen waves at 3 distinct wavevectors, interpolated by phonopy from a superlattice that is at least 14 Å across. The crystal was first relaxed again in that method, from 11.69 to 11.53 Å³ per atom. The LO–TO splitting is from Born charges and ε∞ found by perturbation theory with PBEsol.", "Dispersion: every mode's frequency in cm⁻¹ along three lines from Γ, in the reciprocal axes of the conventional cell, up to the wave that doubles the primitive cell. A point with * is interpolated. At ζ = 0 the modes have the field of a long wave along that line."], "values": {"has_no_imaginary_phonon_by_PBEsol": true, "lowest_optical_phonon_at_Γ_(negative_if_imaginary)_by_PBEsol_in_cm⁻¹": 19, "highest_phonon_at_Γ_without_the_LO_shift_by_PBEsol_in_cm⁻¹": 772, "lowest_phonon_among_the_waves_that_double_the_cell_(negative_if_imaginary)_by_PBEsol_in_cm⁻¹": 21, "most_imaginary_phonon_(negative_or_0_if_there_is_none)_by_PBEsol_in_cm⁻¹": 0, "top_of_the_phonon_spectrum_by_PBEsol_in_cm⁻¹": 800, "mean_phonon_frequency_by_PBEsol_in_cm⁻¹": 336, "ratio_of_the_lowest_phonon_gap's_upper_edge_to_its_lower_(1_if_there_is_no_gap)_by_PBEsol": 1.15, "zero-point_energy_by_PBEsol_in_meV_per_atom": 62.6, "vibrational_entropy_at_298_K_by_PBEsol_in_J/(K·mol_of_atoms)": 21.6, "harmonic_heat_capacity_at_298_K_by_PBEsol_in_J/(K·mol_of_atoms)": 19.5}, "structure": {"origin_choice": 2, "cell": {"a": 10.095}, "sites": [["Y", "16c", 0, 0, 0], ["Ti", "16d", 0.5, 0.5, 0.5], ["O", "8a", 0.125, 0.125, 0.125], ["O", "48f", 0.4204, 0.125, 0.125]], "relaxed_in": "r²SCAN", "starting_structure": "a measured one from the Crystallography Open Database"}, "notes_on_the_results": {"notes": ["Structure in PBEsol: {\"group\": \"Fd-3m\", \"origin\": 2, \"cell\": {\"a\": 10.047}, \"sites\": [[\"Y\", \"16c\", 0, 0, 0], [\"Ti\", \"16d\", 0.5, 0.5, 0.5], [\"O\", \"8a\", 0.125, 0.125, 0.125], [\"O\", \"48f\", 0.4196, 0.125, 0.125]]} Neighbours: Y has 8 O (2 at 2.18 and 6 at 2.46 Å, the nearest two 180° apart). Ti has 6 O at 1.95 Å [TiO₆ octahedron, angles 83 to 97°]. O1 has 4 Y at 2.18 Å. O2 has 2 Ti at 1.95 Å (131° apart) and 2 Y at 2.46 Å. The shortest Y–Y distance is 3.55 Å, Y–Ti 3.55 Å and Ti–Ti 3.55 Å.", "Stability: no mode is imaginary at the wavevectors that were calculated. Between them the interpolation dips to 11i cm⁻¹ in a few modes, which is probably its own error. Calculated directly at q = (1/2, 0, 0), where it gave 11i, the lowest mode is 25 cm⁻¹. Here q is in the reciprocal axes of the conventional cell.", "At Γ the optical modes are at 19 (×3), 35 (×3), 46 (×3), 91 (×2), 122 (×3), 171 (×2), 177 (×3), 235 (×3), 260 (×3), 288, 289 (×3), 302 (×3), 319 (×2), 365 (×3), 389, 397, 434 (×3), 440 (×3), 475 (×2), 495, 530 (×3), 541 (×3), 563 (×3), 578 (×3) and 772 (×3) cm⁻¹. That is without the field of a longitudinal wave, which raises no mode above the highest. The whole spectrum's top is 800 cm⁻¹.", "On the zone's boundary, where a wave doubles the cell, the lowest mode at each point is 21 cm⁻¹ at X and 25 cm⁻¹ at L. The softest has 96% of its kinetic energy on Ti, and moves the atoms mostly across the wavevector. Ti moves furthest.", "Branches, with each element's share of their kinetic energy: 62 from 0 to 597 cm⁻¹ (62% O, 19% Y, 19% Ti); 4 from 690 to 800 cm⁻¹ (93% O). The gap between them is 93 cm⁻¹ wide, and the frequency of its upper edge is 1.15 times that of its lower edge.", "The mean frequency is 336 cm⁻¹. By element it is 148 for Y, 264 for Ti and 411 for O. At 298 K the root-mean-square displacement along one axis is 0.117 Å for Y, 0.166 Å for Ti and 0.079 Å for O. No displacement here counts as a value, and each may be far off, since they rest on the longest waves, which the interpolation makes too soft.", "The zero-point energy is 62.6 meV per atom, and the vibrational free energy, with it, is 31 meV per atom at 298 K, −63 at 600 K and −243 at 1000 K. At 298 K the entropy is 21.6 and the heat capacity at constant volume 19.5 J/(K·mol of atoms), which is 78% of 3R. These leave out anharmonicity and thermal expansion.", "Along (ζ, 0, 0), ζ = 0: 0 (×3), 19 (×3), 35 (×2), 46 (×3), 80, 91 (×2), 122 (×2), 168, 171 (×2), 177 (×2), 225, 235 (×2), 260 (×3), 288, 289 (×3), 302 (×3), 307, 319 (×2), 365 (×2), 389, 397, 434 (×3), 436, 440 (×2), 475 (×2), 495, 521, 530 (×2), 541 (×3), 563 (×3), 578 (×3), 716, 772 (×3); ζ = 1/2: 25 (×2), 45, 47 (×2), 68 (×2), 85, 101, 114, 132 (×2), 146, 150, 157 (×2), 174, 175 (×2), 180, 180, 219 (×2), 234, 252 (×2), 253, 276, 288, 296 (×2), 299, 319, 321, 329 (×2), 346, 348 (×2), 368, 386, 422, 425, 426 (×2), 441, 441 (×2), 460, 480, 489 (×2), 545, 554 (×2), 559, 571, 573 (×2), 581, 583 (×2), 721, 764, 780 (×2); ζ = 1: 21 (×2), 53 (×2), 68 (×2), 85 (×2), 130 (×2), 135 (×2), 162 (×2), 190 (×2), 197 (×2), 208 (×2), 224 (×2), 228 (×2), 278 (×2), 279 (×2), 280 (×2), 303 (×2), 316 (×2), 347 (×2), 348 (×2), 364 (×2), 381 (×2), 402 (×2), 409 (×2), 424 (×2), 465 (×2), 466 (×2), 556 (×2), 556 (×2), 581 (×2), 585 (×2), 592 (×2), 741 (×2), 788 (×2).", "Along (ζ, ζ, 0), ζ = 0: as above; ζ = 1/2*: 30, 43, 57, 70, 70, 71, 79, 84, 105, 138, 142, 145, 149, 163, 168, 173, 182, 184, 189, 193, 201, 227, 230, 238, 241, 253, 254, 270, 282, 297, 302, 304, 313, 313, 337, 344, 345, 356, 360, 362, 381, 391, 392, 412, 414, 444, 446, 451, 457, 467, 473, 473, 543, 556, 563, 568, 572, 574, 577, 586, 587, 588, 703, 762, 780, 796; ζ = 1: 21 (×2), 53 (×2), 68 (×2), 85 (×2), 130 (×2), 135 (×2), 162 (×2), 190 (×2), 197 (×2), 208 (×2), 224 (×2), 228 (×2), 278 (×2), 279 (×2), 280 (×2), 303 (×2), 316 (×2), 347 (×2), 348 (×2), 364 (×2), 381 (×2), 402 (×2), 409 (×2), 424 (×2), 465 (×2), 466 (×2), 556 (×2), 556 (×2), 581 (×2), 585 (×2), 592 (×2), 741 (×2), 788 (×2).", "Along (ζ, ζ, ζ), ζ = 0: as above; ζ = 1/4*: 23, 25 (×2), 43, 56 (×2), 65 (×2), 92 (×2), 95, 134, 135 (×2), 154 (×2), 173 (×2), 179 (×2), 184, 216 (×2), 231, 243, 259, 270 (×2), 285 (×2), 297, 309 (×2), 310, 322, 338 (×2), 356 (×2), 375, 386, 420 (×2), 424, 440, 440 (×2), 457 (×2), 478, 498 (×2), 542, 542, 560 (×2), 570 (×2), 575, 577, 580 (×2), 704, 775 (×2), 781; ζ = 1/2: 25 (×2), 31, 36, 70 (×2), 79 (×2), 96 (×2), 123, 145 (×2), 170 (×2), 187 (×2), 196 (×2), 198, 212, 217, 227, 229 (×2), 265, 277 (×3), 289 (×2), 308 (×2), 321, 329, 356, 357 (×2), 374 (×2), 379, 382 (×2), 407, 422 (×2), 447, 458 (×2), 466, 469 (×2), 543, 558, 571 (×4), 576, 583 (×2), 590, 690, 778 (×2), 790."], "on_the_method": {"caveats": ["Stability: no mode is imaginary at the wavevectors that were calculated. Between them the interpolation dips to 11i cm⁻¹ in a few modes, which is probably its own error."]}}, "run_times": {"this_calculation": ["PBEsol single point, 9 runs (22 atoms): from 4 s to 24 s (both of those: 4×4×4 k-mesh) on 4 vCPUs, summing to 2.3 min.", "PBEsol single point, 18 runs: from 9 s (44 atoms, 32 k-points) to 45 s (88 atoms, 16 k-points) on 16 vCPUs, summing to 5.7 min.", "PBEsol relaxation (22 atoms, 4×4×4 k-mesh, 5 steps): 21 s on 4 vCPUs (AMD EPYC).", "PBEsol single point with band energies, 2 runs (22 atoms, 4×4×4 k-mesh): 6 s (bands at 5 k-points) and 10 s (bands at 20 k-points) on 4 vCPUs (Intel Xeon).", "PBEsol DFPT permittivity and Born charges with their ground state (22 atoms, 4×4×4 k-mesh, 6×6×6 k-mesh for the field's response in a reduced basis): 27 s on 16 vCPUs (AMD EPYC).", "phonopy, phonon spectrum and thermal properties from given force constants (22 atoms): 3 s on 4 vCPUs (AMD EPYC).", "phonopy, phonon dispersion from given force constants (22 atoms): 2 s on 4 vCPUs (AMD EPYC).", "Together these used 1.8 vCPU-hours."]}}